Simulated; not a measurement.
{"material": "amorphous Al₀.₆Mg₀.₄O₁.₃ on monolayer WS₂", "family": "amorphous insulators on monolayer channels", "design": {"channel": "WS2", "host": "Al", "guest": "Mg", "share": 0.4, "nitrogen": 0}, "what": "one periodic stack of amorphous Al₀.₆Mg₀.₄O₁.₃ and monolayer WS₂, with two interfaces", "formula": "Al36Mg24W12H8O82S24", "method": "A stack is periodic, with one perfect trigonal prismatic sheet of 12 formula units between the two faces of a film of the insulator. The film was melted and quenched alone by the learned potential PET-MAD, with every mass set to 25 u, and four hydrogens on each face, which extra anions balance (two H₂O in an oxide). Restraints kept it within 21 Å, the anions apart, and each hydrogen on an anion near its face. That potential, with D3's dispersion, laid the sheet on the film and set the stack's height. Then r²SCAN+rVV10 relaxed its atoms for up to about eight steps at Γ, and r²SCAN at one other k-point lined up the sheet and the film's middle by the potentials at their atoms. The insulator's edges are medians over 6 cells of the glass alone, which PET-MAD quenched and r²SCAN relaxed. They are from PBE0 with 1/ε∞ of exact exchange, in one snapshot of PET-MAD's zero-point and 300 K vibrations. The sheet is cut from the 2H crystal, as r²SCAN+rVV10 relaxes that. Its edges are the free sheet's in HSE06, each moved as spin–orbit coupling moves r²SCAN's. The code is our DFT code, but for the crystal, the spin–orbit shifts and the glass's ε∞, which are VASP's.", "check_against_measurements": {"summary": "This method failed its check, against 20 barriers for holes by photoemission on MoS₂ and WS₂ of one or more layers. A change of insulator was 1.31 eV off (root mean square), where 0.5 was allowed and predicting no change gives 1.28. The values were 1.0 eV off, and the worst, one each of TiO₂ and ZnO, 2.5 eV. Three changes of channel on silica were 0.95 eV off, against 0.57. Six conduction edges by internal photoemission were from 0.4 eV too low to 1.4 eV too high. These figures are from before hydrogen was tethered to the anions in the melt. The channel's gap, which the barrier for electrons subtracts, is unchecked, as are the density, the permittivity and the bonds.", "properties": {}}, "caveats": ["The barriers rest on the dipoles of the film's faces, which the potential and the assumed amount of hydrogen set, and the standard errors leave that out. The potential feels no long-range field, and nothing keeps a film unpolarised. So a stack's barriers are for the film's middle, between faces whose own can differ by 2 eV. An insulator that is grown on a sheet may meet it quite differently, and its screening of the sheet's gap isn't included.", "A stack has a gap if r²SCAN gives it over 0.3 eV at its one k-point. The others are averaged in, and the mean is unsound if they are the majority.", "By our own rule, a cell is partly crystallised if its cations' strongest Bragg peak is over half a perfect crystal's. Glassy ones have 0.15 to 0.4 of it, and some lie between.", "The hybrid's gaps of these glasses can miss those of real films by about 2 eV either way. Silica's is 9.9 eV against a measured 8.9 (Afanas'ev and Stesmans, 2000).", "The quick quench leaves defects in some films, such as molecules of water, or silicon with under four anions."], "against_photoemission": "This very pair wasn't compared. In the check's Al₂O₃ on monolayer WS₂, the barrier for holes is 0.32 eV above one group's measured value. This design may miss by another amount.", "this_stack": {"electron_barrier_ev": 2.559, "hole_barrier_ev": 2.207, "r2scan_gap_at_one_k_point_ev": 2.203}, "mean_of_all_stacks": {"electron_barrier_ev": 2.429, "hole_barrier_ev": 2.337, "percent_with_a_gap": 100.0}, "partly_crystallised": false, "strongest_bragg_peak_of_the_cations": 0.273, "closest_pair_across_without_hydrogen": {"atoms": "S–O", "angstrom": 2.85}, "hydrogens_on_no_anion": 0, "oxygens_with_two_or_more_hydrogens": 0, "quench_ps": 14.1, "structure_from_learned_potential": {"lattice_angstrom": [[10.97, 0.0, 0.0], [-5.485, 9.5, 0.0], [0.0, 0.0, 24.426]], "sites_fractional": [["W", 0.1952, 0.6922, 0.0683], ["S", 0.8616, 0.3582, 0.0054], ["S", 0.8636, 0.3602, 0.1325], ["W", 0.3615, 0.0246, 0.0687], ["S", 0.0281, 0.6909, 0.0039], ["S", 0.0278, 0.693, 0.1321], ["W", 0.1962, 0.192, 0.0677], ["S", 0.8615, 0.8582, 0.0032], ["S", 0.8608, 0.8568, 0.1298], ["W", 0.3624, 0.5255, 0.0686], ["S", 0.0296, 0.1925, 0.0035], ["S", 0.03, 0.1946, 0.13], ["W", 0.5285, 0.8583, 0.0689], ["S", 0.1966, 0.5258, 0.0045], ["S", 0.1956, 0.526, 0.1324], ["W", 0.5284, 0.3581, 0.0691], ["S", 0.1965, 0.0257, 0.0037], ["S", 0.1931, 0.0246, 0.1318], ["W", 0.694, 0.6907, 0.0673], ["S", 0.3636, 0.3589, 0.0052], ["S", 0.3607, 0.3581, 0.1326], ["W", 0.8624, 0.0255, 0.0674], ["S", 0.5276, 0.6917, 0.0041], ["S", 0.5295, 0.6916, 0.1324], ["W", 0.6959, 0.1916, 0.0696], ["S", 0.3626, 0.8592, 0.0043], ["S", 0.3613, 0.858, 0.1327], ["W", 0.8617, 0.5256, 0.0684], ["S", 0.5304, 0.1922, 0.0062], ["S", 0.5282, 0.1912, 0.1333], ["W", 0.0287, 0.8583, 0.0673], ["S", 0.6942, 0.5233, 0.0041], ["S", 0.6951, 0.526, 0.1319], ["W", 0.0298, 0.3602, 0.0678], ["S", 0.695, 0.0256, 0.0048], ["S", 0.6979, 0.0256, 0.133], ["O", 0.0932, 0.171, 0.5935], ["O", 0.7071, 0.9292, 0.6038], ["O", 0.4346, 0.1756, 0.5409], ["Al", 0.5549, 0.7323, 0.2937], ["Al", 0.1499, 0.156, 0.4403], ["O", 0.4064, 0.7043, 0.6412], ["O", 0.3333, 0.8963, 0.6525], ["O", 0.5994, 0.9113, 0.7193], ["Mg", 0.3184, 0.6071, 0.3999], ["Al", 0.7592, 0.4667, 0.5419], ["Al", 0.2663, 0.7094, 0.6804], ["O", 0.7357, 0.6891, 0.4077], ["O", 0.5742, 0.1086, 0.6294], ["O", 0.938, 0.8656, 0.8171], ["Al", 0.8092, 0.6846, 0.7867], ["Mg", 0.9936, 0.1625, 0.6644], ["Mg", 0.0257, 0.3021, 0.7926], ["O", 0.2613, 0.4418, 0.3447], ["Mg", 0.0063, 0.9843, 0.5488], ["Mg", 0.4118, 0.3978, 0.3303], ["O", 0.2278, 0.4524, 0.7985], ["Al", 0.712, 0.1303, 0.829], ["O", 0.152, 0.9665, 0.7399], ["O", 0.6945, 0.1571, 0.2855], ["Al", 0.8163, 0.2133, 0.342], ["O", 0.898, 0.2701, 0.6532], ["O", 0.8326, 0.5778, 0.8464], ["Al", 0.4823, 0.5138, 0.5156], ["O", 0.0745, 0.6196, 0.276], ["Al", 0.4248, 0.0757, 0.6677], ["O", 0.5388, 0.9863, 0.8262], ["O", 0.4554, 0.5623, 0.4489], ["Mg", 0.5953, 0.2916, 0.7482], ["O", 0.3208, 0.3548, 0.8881], ["Al", 0.8538, 0.9499, 0.7809], ["Al", 0.6949, 0.5602, 0.3564], ["O", 0.2322, 0.0685, 0.8432], ["O", 0.24, 0.7345, 0.5366], ["Mg", 0.0196, 0.5554, 0.3638], ["O", 0.9294, 0.9401, 0.3335], ["Mg", 0.2642, 0.1681, 0.7334], ["Mg", 0.074, 0.5646, 0.5086], ["O", 0.63, 0.2129, 0.4664], ["Al", 0.0047, 0.8752, 0.6992], ["Al", 0.1185, 0.9138, 0.8096], ["Al", 0.2568, 0.728, 0.2897], ["O", 0.4178, 0.3008, 0.7856], ["O", 0.8639, 0.3603, 0.3835], ["O", 0.352, 0.4132, 0.5719], ["Al", 0.1187, 0.2747, 0.328], ["Mg", 0.9342, 0.8434, 0.4018], ["O", 0.1107, 0.6663, 0.6432], ["O", 0.4977, 0.5913, 0.8219], ["O", 0.059, 0.2149, 0.3964], ["O", 0.0007, 0.8605, 0.6283], ["O", 0.5599, 0.7829, 0.3638], ["O", 0.7336, 0.3019, 0.5664], ["Mg", 0.1677, 0.8314, 0.599], ["O", 0.9446, 0.0321, 0.2243], ["Al", 0.5595, 0.9352, 0.3929], ["O", 0.4764, 0.1898, 0.8834], ["Mg", 0.7741, 0.5526, 0.6837], ["O", 0.0005, 0.0019, 0.4626], ["Al", 0.4801, 0.9413, 0.7556], ["O", 0.8534, 0.101, 0.8083], ["O", 0.2103, 0.1835, 0.3099], ["O", 0.1368, 0.2521, 0.7255], ["Al", 0.5099, 0.4828, 0.7732], ["O", 0.8771, 0.6178, 0.3401], ["O", 0.9034, 0.2414, 0.4767], ["O", 0.1876, 0.8132, 0.836], ["O", 0.5161, 0.6731, 0.551], ["O", 0.1215, 0.4592, 0.5656], ["Mg", 0.8015, 0.0761, 0.2482], ["O", 0.0068, 0.4632, 0.8193], ["Al", 0.0682, 0.3387, 0.4462], ["O", 0.8485, 0.575, 0.5979], ["O", 0.138, 0.9228, 0.3751], ["Mg", 0.5045, 0.2133, 0.4088], ["Al", 0.8089, 0.324, 0.4541], ["Al", 0.8396, 0.415, 0.8361], ["O", 0.2957, 0.9253, 0.4571], ["Mg", 0.7211, 0.8629, 0.6766], ["O", 0.6982, 0.3575, 0.6808], ["Al", 0.2505, 0.4353, 0.7282], ["Al", 0.3787, 0.8528, 0.4954], ["Al", 0.5811, 0.1536, 0.5383], ["O", 0.7132, 0.7774, 0.7686], ["O", 0.2947, 0.908, 0.2897], ["O", 0.2987, 0.6295, 0.8812], ["O", 0.8262, 0.809, 0.5438], ["Al", 0.6035, 0.7255, 0.4281], ["O", 0.4681, 0.0241, 0.3733], ["Al", 0.1655, 0.3288, 0.5574], ["O", 0.1772, 0.5164, 0.6944], ["O", 0.1727, 0.2933, 0.4878], ["Al", 0.8369, 0.726, 0.6013], ["O", 0.6173, 0.4831, 0.525], ["O", 0.8113, 0.6854, 0.242], ["Mg", 0.3146, 0.6275, 0.5727], ["O", 0.6763, 0.5112, 0.7618], ["O", 0.0443, 0.8715, 0.2616], ["Al", 0.9622, 0.689, 0.2757], ["O", 0.396, 0.7096, 0.2694], ["O", 0.3394, 0.7579, 0.7531], ["Mg", 0.303, 0.1959, 0.5904], ["Al", 0.2838, 0.8989, 0.3819], ["O", 0.5158, 0.9678, 0.5376], ["Mg", 0.1891, 0.6409, 0.814], ["O", 0.9171, 0.7082, 0.7291], ["O", 0.1828, 0.9897, 0.5495], ["O", 0.4412, 0.8015, 0.4409], ["Mg", 0.5132, 0.7238, 0.7609], ["Mg", 0.5228, 0.9129, 0.6198], ["Al", 0.3574, 0.24, 0.8552], ["O", 0.9556, 0.2353, 0.2992], ["O", 0.5655, 0.3822, 0.3665], ["Al", 0.8707, 0.873, 0.2647], ["O", 0.8779, 0.4906, 0.4874], ["Mg", 0.365, 0.984, 0.8607], ["Al", 0.738, 0.2594, 0.6374], ["O", 0.4349, 0.5184, 0.7149], ["O", 0.3136, 0.1711, 0.4405], ["O", 0.7801, 0.2609, 0.8862], ["O", 0.7363, 0.068, 0.3863], ["O", 0.2303, 0.719, 0.3638], ["Al", 0.302, 0.0609, 0.4961], ["O", 0.3517, 0.183, 0.6629], ["Mg", 0.4946, 0.5821, 0.6334], ["O", 0.1288, 0.5148, 0.4381], ["Al", 0.6796, 0.8354, 0.5426], ["O", 0.7042, 0.8671, 0.2608], ["O", 0.4638, 0.0856, 0.7381], ["O", 0.7265, 0.2766, 0.7938], ["O", 0.6934, 0.877, 0.4715], ["Mg", 0.0342, 0.4681, 0.6385], ["Mg", 0.8502, 0.053, 0.4441], ["O", 0.5813, 0.5832, 0.3049], ["Al", 0.1111, 0.996, 0.3158], ["Al", 0.3378, 0.5014, 0.8567], ["O", 0.9138, 0.9786, 0.7095], ["O", 0.699, 0.6766, 0.65], ["H", 0.3797, 0.9772, 0.2724], ["H", 0.044, 0.0881, 0.2188], ["H", 0.7135, 0.6205, 0.2525], ["H", 0.5982, 0.1079, 0.2981], ["H", 0.2771, 0.6373, 0.9187], ["H", 0.9026, 0.6398, 0.8725], ["H", 0.8209, 0.2625, 0.9214], ["H", 0.5398, 0.2323, 0.9137]]}, "structure_after_r2scan": {"lattice_angstrom": [[10.97, 0.0, 0.0], [-5.485, 9.5, 0.0], [0.0, 0.0, 24.426]], "sites_fractional": [["W", 0.2694, 0.6763, 0.0637], ["S", 0.9382, 0.3445, 0.9996], ["S", 0.9371, 0.3429, 0.1274], ["W", 0.4359, 0.0094, 0.0632], ["S", 0.103, 0.6761, 0.9989], ["S", 0.1031, 0.6778, 0.1278], ["W", 0.2712, 0.1772, 0.0622], ["S", 0.9364, 0.8432, 0.998], ["S", 0.9367, 0.8445, 0.1264], ["W", 0.4371, 0.5102, 0.0636], ["S", 0.1042, 0.1774, 0.998], ["S", 0.105, 0.1768, 0.1259], ["W", 0.6023, 0.8429, 0.0624], ["S", 0.2712, 0.5104, 0.9997], ["S", 0.27, 0.5099, 0.1281], ["W", 0.6036, 0.3436, 0.0638], ["S", 0.27, 0.0091, 0.9982], ["S", 0.2693, 0.0101, 0.1271], ["W", 0.77, 0.6771, 0.0628], ["S", 0.4391, 0.3454, 0.9994], ["S", 0.4361, 0.3427, 0.1278], ["W", 0.9367, 0.0105, 0.0622], ["S", 0.6026, 0.6758, 0.9985], ["S", 0.6041, 0.678, 0.1274], ["W", 0.7696, 0.1766, 0.0629], ["S", 0.4349, 0.8425, 0.9986], ["S", 0.4368, 0.8433, 0.1275], ["W", 0.937, 0.5107, 0.0635], ["S", 0.6024, 0.1764, 0.9997], ["S", 0.6029, 0.1757, 0.1278], ["W", 0.1029, 0.8432, 0.0627], ["S", 0.7701, 0.5096, 0.999], ["S", 0.7705, 0.5112, 0.1276], ["W", 0.1047, 0.3437, 0.063], ["S", 0.7693, 0.0103, 0.998], ["S", 0.7682, 0.0094, 0.126], ["O", 0.0721, 0.1718, 0.5941], ["O", 0.6855, 0.9312, 0.6057], ["O", 0.4147, 0.1784, 0.5426], ["Al", 0.5391, 0.7324, 0.2948], ["Al", 0.1315, 0.1603, 0.442], ["O", 0.3878, 0.707, 0.6445], ["O", 0.3133, 0.8988, 0.6554], ["O", 0.5821, 0.9161, 0.7245], ["Mg", 0.3021, 0.6117, 0.4001], ["Al", 0.7406, 0.4711, 0.5447], ["Al", 0.2474, 0.7121, 0.6834], ["O", 0.7205, 0.6928, 0.4078], ["O", 0.5552, 0.1101, 0.6342], ["O", 0.9175, 0.8723, 0.8207], ["Al", 0.79, 0.6897, 0.7904], ["Mg", 0.9711, 0.1616, 0.6646], ["Mg", 0.0, 0.3064, 0.7879], ["O", 0.2442, 0.4454, 0.3464], ["Mg", 0.987, 0.9867, 0.5494], ["Mg", 0.3951, 0.4014, 0.3305], ["O", 0.2029, 0.4378, 0.8017], ["Al", 0.6935, 0.1363, 0.831], ["O", 0.131, 0.9731, 0.7444], ["O", 0.6773, 0.1591, 0.2855], ["Al", 0.796, 0.2185, 0.3432], ["O", 0.8772, 0.2722, 0.6567], ["O", 0.8166, 0.5846, 0.8493], ["Al", 0.464, 0.518, 0.5175], ["O", 0.0582, 0.6209, 0.2757], ["Al", 0.405, 0.0774, 0.6711], ["O", 0.5198, 0.9912, 0.8304], ["O", 0.4394, 0.5675, 0.4505], ["Mg", 0.5726, 0.295, 0.7499], ["O", 0.308, 0.3632, 0.8949], ["Al", 0.8309, 0.9531, 0.7832], ["Al", 0.6787, 0.5622, 0.3571], ["O", 0.2124, 0.0759, 0.849], ["O", 0.2242, 0.7348, 0.539], ["Mg", 0.0044, 0.5589, 0.3621], ["O", 0.9149, 0.9458, 0.3322], ["Mg", 0.2442, 0.1733, 0.7356], ["Mg", 0.0557, 0.5671, 0.5108], ["O", 0.6115, 0.2182, 0.4668], ["Al", 0.985, 0.8794, 0.7029], ["Al", 0.0983, 0.9226, 0.8143], ["Al", 0.2438, 0.7304, 0.287], ["O", 0.3975, 0.3051, 0.7894], ["O", 0.8446, 0.3663, 0.3841], ["O", 0.3315, 0.4165, 0.5738], ["Al", 0.1019, 0.2789, 0.3294], ["Mg", 0.9182, 0.8479, 0.4006], ["O", 0.093, 0.6676, 0.645], ["O", 0.4735, 0.5937, 0.8254], ["O", 0.0421, 0.2191, 0.3976], ["O", 0.9822, 0.8644, 0.632], ["O", 0.543, 0.7856, 0.3649], ["O", 0.7121, 0.3043, 0.5688], ["Mg", 0.1476, 0.8331, 0.6018], ["O", 0.927, 0.0341, 0.2221], ["Al", 0.5388, 0.9373, 0.3928], ["O", 0.4571, 0.1945, 0.8884], ["Mg", 0.7573, 0.5571, 0.6869], ["O", 0.982, 0.0045, 0.4628], ["Al", 0.4611, 0.9453, 0.7593], ["O", 0.8331, 0.1068, 0.8094], ["O", 0.1931, 0.1885, 0.3095], ["O", 0.1168, 0.2544, 0.7236], ["Al", 0.4911, 0.4876, 0.7771], ["O", 0.8612, 0.6221, 0.3397], ["O", 0.8852, 0.2474, 0.4765], ["O", 0.1684, 0.8214, 0.8396], ["O", 0.4972, 0.6763, 0.5532], ["O", 0.1002, 0.4592, 0.5683], ["Mg", 0.79, 0.0771, 0.2544], ["O", 0.986, 0.4707, 0.8137], ["Al", 0.0511, 0.3441, 0.4468], ["O", 0.8305, 0.5799, 0.6003], ["O", 0.1241, 0.924, 0.373], ["Mg", 0.4835, 0.2144, 0.4089], ["Al", 0.7907, 0.3305, 0.4549], ["Al", 0.8222, 0.4232, 0.8349], ["O", 0.27, 0.9223, 0.461], ["Mg", 0.6986, 0.8663, 0.679], ["O", 0.6785, 0.3616, 0.6833], ["Al", 0.2319, 0.4363, 0.7308], ["Al", 0.3605, 0.8537, 0.4975], ["Al", 0.5626, 0.1597, 0.5379], ["O", 0.6919, 0.779, 0.7726], ["O", 0.2914, 0.9063, 0.2728], ["O", 0.2628, 0.6231, 0.8811], ["O", 0.8076, 0.8124, 0.5466], ["Al", 0.5887, 0.7285, 0.429], ["O", 0.4433, 0.0233, 0.3743], ["Al", 0.1451, 0.3303, 0.5587], ["O", 0.1574, 0.5204, 0.6999], ["O", 0.1543, 0.2977, 0.489], ["Al", 0.8189, 0.7308, 0.6044], ["O", 0.5982, 0.4866, 0.5277], ["O", 0.7979, 0.6882, 0.2405], ["Mg", 0.2941, 0.6264, 0.5762], ["O", 0.6572, 0.5146, 0.7661], ["O", 0.0304, 0.8758, 0.2614], ["Al", 0.9486, 0.6931, 0.2758], ["O", 0.3783, 0.6999, 0.2698], ["O", 0.3199, 0.7628, 0.7561], ["Mg", 0.2841, 0.1983, 0.593], ["Al", 0.264, 0.8965, 0.3878], ["O", 0.4966, 0.9741, 0.5387], ["Mg", 0.1652, 0.65, 0.8144], ["O", 0.8979, 0.7128, 0.7329], ["O", 0.1624, 0.9909, 0.552], ["O", 0.4192, 0.8065, 0.4408], ["Mg", 0.4929, 0.7276, 0.7649], ["Mg", 0.5009, 0.9159, 0.6204], ["Al", 0.3398, 0.2475, 0.8596], ["O", 0.9375, 0.2392, 0.3017], ["O", 0.5484, 0.3844, 0.3673], ["Al", 0.8558, 0.8748, 0.2636], ["O", 0.8588, 0.4942, 0.49], ["Mg", 0.3465, 0.9936, 0.8622], ["Al", 0.7173, 0.262, 0.64], ["O", 0.4162, 0.5211, 0.7181], ["O", 0.2926, 0.1697, 0.4422], ["O", 0.7699, 0.2733, 0.8871], ["O", 0.7156, 0.0715, 0.3869], ["O", 0.2163, 0.7258, 0.3615], ["Al", 0.2812, 0.062, 0.4987], ["O", 0.3332, 0.1858, 0.6658], ["Mg", 0.4774, 0.5856, 0.6365], ["O", 0.1111, 0.5205, 0.4387], ["Al", 0.6608, 0.8378, 0.5445], ["O", 0.6885, 0.8676, 0.2616], ["O", 0.4415, 0.0877, 0.7419], ["O", 0.7017, 0.2799, 0.7964], ["O", 0.674, 0.8792, 0.4731], ["Mg", 0.0156, 0.4697, 0.6424], ["Mg", 0.8302, 0.0568, 0.4451], ["O", 0.5677, 0.5859, 0.3057], ["Al", 0.0969, 0.0015, 0.3152], ["Al", 0.3123, 0.5001, 0.8593], ["O", 0.8915, 0.9802, 0.7122], ["O", 0.6809, 0.6813, 0.6531], ["H", 0.3723, 0.9597, 0.2502], ["H", 0.0273, 0.092, 0.2197], ["H", 0.7006, 0.6232, 0.2516], ["H", 0.5785, 0.1113, 0.2949], ["H", 0.3104, 0.6914, 0.9093], ["H", 0.8893, 0.6466, 0.8746], ["H", 0.8275, 0.2781, 0.918], ["H", 0.55, 0.2482, 0.9034]]}, "definitions": "The barrier for holes is the channel's valence edge less the insulator's, and that for electrons is the insulator's conduction edge less the channel's. By our own rule, the glass's valence edge passes over one filled level for every 20 anions, which in oxides usually puts it 0.2 to 0.7 eV under the highest, and with nitrogen can put it further. Its conduction edge passes over up to as many empty levels that are spread over fewer than ten atoms.", "run_times": ["r²SCAN and HSE06 on the channel in our DFT code, 2 runs (3 to 12 atoms): 22 to 28 s each on 16 vCPUs (AMD EPYC, Intel Xeon).", "melt, quench and vibrations of the glass with PET-MAD, 6 runs (131 atoms): 1,795 to 3,274 s each on 4 vCPUs (AMD EPYC, Intel Xeon).", "r²SCAN relaxation of the glass in our DFT code, 6 runs (131 atoms): 74 to 202 s each on 16 vCPUs (AMD EPYC, Intel Xeon).", "levels of the glass in our DFT code, once with HSE06 and twice with dielectric-dependent PBE0, 6 runs (131 atoms): 227 to 406 s each on 16 vCPUs (AMD EPYC).", "melt and quench of the film with PET-MAD, 16 runs (150 atoms): 1,201 to 4,047 s each on 4 vCPUs (AMD EPYC, Intel Xeon).", "relaxation of the sheet on the film with PET-MAD and D3, 16 runs (186 atoms): 597 to 1,230 s each on 4 vCPUs (AMD EPYC).", "r²SCAN+rVV10 relaxation of the stack in our DFT code, 16 runs (186 atoms): 49 to 216 s each on 16 vCPUs (AMD EPYC, Intel Xeon)."]}